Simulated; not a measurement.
{"formula": "Cd4ZnS5", "space_group": "R3m", "property": "electric field gradients and quadrupole couplings", "method": {"name": "r²SCAN", "program": "dft", "known_error": "In our tests on 74 crystals, 83 quadrupole couplings of various elements lay typically 10% from the measured ones, and within 25% four times in five, though small ones can be far off."}, "notes": ["The gradients are for atoms at rest. Vzz is the tensor's principal value of largest size. A coupling is the size of eQVzz/h, for the isotope's tabulated quadrupole moment Q (Stone, IAEA, INDC(NDS)-0833, 2021). A site's number counts its element's sites in the structure's order.", "The remaining notes are on the crystal's structure and ground state.", "The gap in r²SCAN is typically 20 to 30% too narrow, by our tests."], "structure": {"cell": {"a": 4.078, "c": 50.371}, "sites": [["Cd", "3a", 0, 0, 0], ["Cd", "3a", 0, 0, 0.1963], ["Cd", "3a", 0, 0, 0.4019], ["Cd", "3a", 0, 0, 0.5981], ["Zn", "3a", 0, 0, 0.7988], ["S", "3a", 0, 0, 0.0503], ["S", "3a", 0, 0, 0.2465], ["S", "3a", 0, 0, 0.4524], ["S", "3a", 0, 0, 0.6484], ["S", "3a", 0, 0, 0.8449]], "relaxed_in": "r²SCAN", "starting_structure": "a calculated one from the Alexandria database"}, "values": {"sites": {"Cd1": {"Vzz_1e21_V_per_m2": -0.4, "asymmetry": 0.0}, "Cd2": {"Vzz_1e21_V_per_m2": 0.0}, "Cd3": {"Vzz_1e21_V_per_m2": -0.94, "asymmetry": 0.0}, "Cd4": {"Vzz_1e21_V_per_m2": -0.43, "asymmetry": 0.0}, "Zn": {"Vzz_1e21_V_per_m2": -1.41, "asymmetry": 0.0, "Vzz_axis": "along c (towards a neighbouring S)", "isotope": "67Zn", "quadrupole_coupling_size_MHz": 4.16, "highest_NQR_line_MHz": 1.25}, "S1": {"Vzz_1e21_V_per_m2": 1.28, "asymmetry": 0.0, "isotope": "33S", "quadrupole_coupling_size_MHz": 2.15, "highest_NQR_line_MHz": 1.08}, "S2": {"Vzz_1e21_V_per_m2": 1.25, "asymmetry": 0.0, "isotope": "33S", "quadrupole_coupling_size_MHz": 2.1, "highest_NQR_line_MHz": 1.05}, "S3": {"Vzz_1e21_V_per_m2": -2.46, "asymmetry": 0.0, "isotope": "33S", "quadrupole_coupling_size_MHz": 4.12, "highest_NQR_line_MHz": 2.06}, "S4": {"Vzz_1e21_V_per_m2": 1.26, "asymmetry": 0.0, "isotope": "33S", "quadrupole_coupling_size_MHz": 2.11, "highest_NQR_line_MHz": 1.05}, "S5": {"Vzz_1e21_V_per_m2": 1.03, "asymmetry": 0.0, "isotope": "33S", "quadrupole_coupling_size_MHz": 1.73, "highest_NQR_line_MHz": 0.864}}}, "ground_state": {"method": "r²SCAN", "program": "dft", "energy_above_hull_meV_per_atom": 24, "magnetic_order": "none"}, "notes_on_the_results": {"notes": ["At Cd2, Vzz is under 0.005 in size, and is counted as zero."]}, "run_times": {"this_property": ["r²SCAN single point with electric field gradients (10 atoms, 196 k-points): 14 s on 4 vCPUs (AMD EPYC)."]}}